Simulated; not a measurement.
{"material": "Pd(001) on TiO₂(110) (brookite structure)", "family": "metal films on oxides and halides", "design": {"metal": "Pd(001)", "substrate": "brookite-TiO2(110)"}, "interface": "Pd(001) on TiO₂(110) (brookite structure)", "metal_structure": "fcc", "model": "A clean film on a clean face, at 0 K. It is strained to a common cell with at least six of its atoms to a layer, and never to a smaller one or a multiple of that, even where the two lattices match, so it usually meets the face at many different sites. The work of adhesion is the work to part them, or twice the metal's surface energy if that is less. The contact angle follows from it by the Young–Dupré equation.", "method": "r²SCAN+rVV10 with PAW at 450 eV, in the DFT code. The learned potential PET-MAD searched for the face's reconstruction and the film's placing, and DFT relaxed the lowest that it found, with the ceramic's lower half held and the film's outer layers rigid. There is no dipole correction. Each material's crystal and surface energy, and an insulator's band edges, were calculated once beforehand, and aren't among this design's timed runs.", "check_against_measurements": {"summary": "The work of adhesion was compared with published wetting, mostly read at second hand (Harding 1970, Ogino 1973, Li 1992, Gladkikh 2015, and others). Nearly all is of liquid drops, whose works were divided by 0.78, the median ratio of the liquids' measured tensions to the calculated surface energies. On 46 pairs, changes were 0.73 J/m² off, against 0.84 for predicting none, but changes of substrate alone were no better than predicting none, and Fe, Co and Ni on silica came out about 1 J/m² too low. So the least change is supported only for a change of metal. A single contact angle, fitted to all pairs, does better, at 0.60. Pairs that reacted in the laboratory were left out, though some are allowed here, such as Ti on MgO. The angle was not scored, and the height and the barrier are unchecked. Three pairs that were found later, on Y₂O₃ and BaTiO₃, were missed by 0.4 to 0.6 J/m², and leave those figures nearly as they are. Only 16 of the listed crystals were compared, so the rest are unchecked, as are films of Sb, Bi and compounds.", "properties": {"work of adhesion": {"bar": "missed, with an error in a change of 0.73 J/m² where at most 0.45 was allowed, and 73% of signs right where 80% were needed", "least_change_taken_as_resolved": "0.8 J/m²"}}, "failed": {"a work of adhesion's change between two substrates": "an error in a change of 0.68 J/m², against a bar of 0.45 and 0.60 for predicting no change"}}, "known_limit": "The work to part is the strained film's, while the metal's surface energy is the unstrained one. The contact angle, the cap on the work of adhesion and any interface energy therefore mix the two, and may be biased where the strain changes the film's area by over 5%, as it does in this cell. The size of that bias wasn't calculated.", "warnings": ["A barrier below about 1 eV may be no barrier at all, since r²SCAN's Fermi level stops near its own conduction edge, which lies up to 0.8 eV below HSE06's.", "There is no Hubbard U, and no spin unless the metal is a magnet, so electrons that pass to the oxide's cations are poorly described."], "caution": "Some of these results are doubtful; see the notes after them.", "work_of_adhesion_J_per_m2": 1.18, "work_to_part_J_per_m2": 1.18, "work_to_part_before_sides_relax_J_per_m2": 1.46, "work_to_part_by_PET_MAD_J_per_m2": 0.78, "given_back_as_sides_relax_J_per_m2": {"film": 0.04, "ceramic": 0.24}, "contact_angle_degrees": 116, "metal_surface_energy_J_per_m2": 2.1, "ceramic_surface_energy_mean_of_both_faces_J_per_m2": 1.28, "first_layer_above_highest_ceramic_atom_angstrom": 1.86, "first_layer_to_nearest_ceramic_atom": {"Pd–Ti": {"least_angstrom": 2.72, "mean_angstrom": 3.03, "film_atoms": 8, "film_atoms_near_the_least": 4, "near_means_within_angstrom": 0.35}, "Pd–O": {"least_angstrom": 2.09, "mean_angstrom": 2.35, "film_atoms": 8, "film_atoms_near_the_least": 6, "near_means_within_angstrom": 0.35}}, "in_the_top_angstrom_of_a_cell_of_the_bare_face": "7 O and 2 Ti", "area_angstrom2": 57.2, "film_principal_strains": [-0.0109, -0.0458], "angle_as_laid_between_film_shortest_in_plane_bond_and_face_shortest_repeat_degrees": 0.0, "k_mesh": [5, 3, 1], "electron_barrier_with_HSE06_edges_eV": 0.71, "ceramic_HSE06_gap_on_its_mesh_eV": 3.87, "barrier_range_over_the_middle_atoms_eV": 1.43, "barrier_definition": "The bulk's HSE06 conduction edge, lined up on the electrostatic potential at the slab's middle atoms, less the slab's r²SCAN+rVV10 Fermi level. The range is the span of those atoms' line-ups. That span is between single sites of a thin, relaxed slab, and isn't the mean's error. In 173 test designs the innermost atoms alone moved the mean by at most about 0.25 eV.", "bulk_HSE06_and_r2SCAN_edges_seconds_on_16_CPUs": 169, "crystals": ["TiO₂ is indexed in Pbca, with a = 5.121 Å, b = 9.170 Å, c = 5.443 Å, as DFT relaxed it. It started from the Crystallography Open Database's entry 9009087, which PET-MAD relaxed first."], "structure_relaxed_by_PET_MAD": {"cell_angstrom": [[0.0, 5.443, 0.0], [-10.503, 0.0, 0.0], [0.0, 0.0, 26.849]], "elements": ["Ti", "O", "O", "O", "Ti", "O", "O", "Ti", "O", "O", "O", "Ti", "Ti", "O", "O", "O", "Ti", "O", "O", "Ti", "O", "O", "O", "Ti", "Ti", "O", "O", "O", "Ti", "O", "O", "Ti", "O", "O", "O", "Ti", "Ti", "O", "O", "O", "Ti", "O", "O", "Ti", "O", "O", "O", "Ti", "Pd", "Pd", "Pd", "Pd", "Pd", "Pd", "Pd", "Pd", "Pd", "Pd", "Pd", "Pd", "Pd", "Pd", "Pd", "Pd", "Pd", "Pd", "Pd", "Pd", "Pd", "Pd", "Pd", "Pd", "Pd", "Pd", "Pd", "Pd", "Pd", "Pd", "Pd", "Pd"], "positions_angstrom": [[-10.172, 2.935, 6.616], [-6.05, 1.974, 5.5], [-0.985, 3.722, 5.784], [-8.752, 4.314, 5.97], [-4.798, 0.796, 6.253], [-8.629, 1.864, 6.11], [-3.241, 5.202, 6.058], [-7.122, 3.183, 6.277], [-3.63, 2.246, 6.528], [-0.433, 0.994, 6.458], [-6.075, 4.71, 6.454], [-1.69, 5.083, 6.922], [-9.16, 0.308, 7.065], [-5.045, 0.899, 8.089], [-10.273, 4.433, 7.96], [-7.306, 3.223, 8.161], [-3.476, 2.324, 8.275], [-7.833, 0.509, 8.415], [-1.94, 3.429, 8.383], [-6.151, 4.905, 8.569], [-2.271, 0.665, 8.569], [-9.879, 2.006, 8.496], [-4.76, 3.627, 8.73], [-0.387, 3.238, 9.452], [-8.133, 2.206, 9.537], [-3.748, 1.852, 10.29], [-9.131, 3.446, 10.54], [-6.252, 4.767, 10.436], [-2.375, 0.544, 10.417], [-6.564, 2.035, 10.622], [-0.695, 4.913, 10.595], [-4.997, 3.15, 10.754], [-1.137, 2.174, 10.852], [-8.707, 0.993, 11.042], [-3.516, 4.591, 10.922], [-9.849, 5.11, 11.864], [-6.859, 0.364, 11.954], [-2.457, 0.76, 12.522], [-8.036, 4.457, 12.578], [-4.925, 3.27, 12.547], [-1.348, 2.207, 12.768], [-5.313, 0.399, 12.894], [-10.345, 3.612, 12.954], [-3.752, 4.754, 12.823], [-10.204, 1.107, 13.026], [-7.497, 1.734, 13.229], [-2.392, 3.544, 13.35], [-8.838, 2.534, 12.399], [-7.704, 1.427, 15.328], [-5.204, 0.195, 15.061], [-2.71, 1.365, 15.327], [-10.493, 1.305, 15.276], [-7.677, 4.16, 15.276], [-5.207, 2.898, 14.98], [-2.72, 4.114, 15.361], [-10.411, 4.028, 15.283], [-9.126, 2.701, 17.338], [-6.499, 2.748, 17.357], [-3.907, 2.646, 17.376], [-1.26, 2.677, 17.336], [-9.124, -0.022, 17.322], [-6.506, 0.014, 17.386], [-3.896, -0.074, 17.378], [-1.256, -0.038, 17.337], [-7.824, 1.328, 19.403], [-5.199, 1.328, 19.403], [-2.573, 1.328, 19.403], [-10.45, 1.328, 19.403], [-7.824, 4.049, 19.403], [-5.199, 4.049, 19.403], [-2.573, 4.049, 19.403], [-10.45, 4.049, 19.403], [-9.137, 2.688, 21.349], [-6.511, 2.688, 21.349], [-3.886, 2.688, 21.349], [-1.26, 2.688, 21.349], [-9.137, -0.033, 21.349], [-6.511, -0.033, 21.349], [-3.886, -0.033, 21.349], [-1.26, -0.033, 21.349]]}, "structure_relaxed_by_DFT": {"cell_angstrom": [[0.0, 5.443, 0.0], [-10.503, 0.0, 0.0], [0.0, 0.0, 26.849]], "elements": ["Ti", "O", "O", "O", "Ti", "O", "O", "Ti", "O", "O", "O", "Ti", "Ti", "O", "O", "O", "Ti", "O", "O", "Ti", "O", "O", "O", "Ti", "Ti", "O", "O", "O", "Ti", "O", "O", "Ti", "O", "O", "O", "Ti", "Ti", "O", "O", "O", "Ti", "O", "O", "Ti", "O", "O", "O", "Ti", "Pd", "Pd", "Pd", "Pd", "Pd", "Pd", "Pd", "Pd", "Pd", "Pd", "Pd", "Pd", "Pd", "Pd", "Pd", "Pd", "Pd", "Pd", "Pd", "Pd", "Pd", "Pd", "Pd", "Pd", "Pd", "Pd", "Pd", "Pd", "Pd", "Pd", "Pd", "Pd"], "positions_angstrom": [[-10.172, 2.935, 6.616], [-6.05, 1.974, 5.5], [-0.985, 3.722, 5.784], [-8.752, 4.314, 5.97], [-4.798, 0.796, 6.253], [-8.629, 1.864, 6.11], [-3.241, 5.202, 6.058], [-7.122, 3.183, 6.277], [-3.63, 2.246, 6.528], [-0.433, 0.994, 6.458], [-6.075, 4.71, 6.454], [-1.69, 5.083, 6.922], [-9.16, 0.308, 7.065], [-5.045, 0.899, 8.089], [-10.273, 4.433, 7.96], [-7.306, 3.223, 8.161], [-3.476, 2.324, 8.275], [-7.833, 0.509, 8.415], [-1.94, 3.429, 8.383], [-6.151, 4.905, 8.569], [-2.271, 0.665, 8.569], [-9.879, 2.006, 8.496], [-4.76, 3.627, 8.73], [-0.387, 3.238, 9.452], [-8.133, 2.206, 9.537], [-3.73, 1.875, 10.29], [-9.12, 3.471, 10.514], [-6.254, 4.788, 10.416], [-2.369, 0.544, 10.435], [-6.556, 2.072, 10.593], [-0.688, 4.925, 10.564], [-4.972, 3.172, 10.769], [-1.106, 2.189, 10.842], [-8.693, 1.012, 11.008], [-3.534, 4.61, 10.902], [-9.832, 5.123, 11.831], [-6.848, 0.395, 11.923], [-2.438, 0.76, 12.469], [-8.039, 4.47, 12.549], [-4.937, 3.302, 12.561], [-1.333, 2.203, 12.833], [-5.282, 0.472, 12.802], [-10.348, 3.621, 12.918], [-3.748, 4.801, 12.843], [-10.145, 1.114, 12.991], [-7.474, 1.762, 13.176], [-2.388, 3.569, 13.28], [-8.824, 2.567, 12.365], [-7.715, 1.483, 15.235], [-5.174, 0.272, 14.968], [-2.678, 1.424, 15.238], [-10.492, 1.358, 15.18], [-7.688, 4.208, 15.184], [-5.201, 2.973, 14.867], [-2.696, 4.173, 15.28], [-10.414, 4.077, 15.192], [-9.124, 2.745, 17.239], [-6.489, 2.79, 17.251], [-3.904, 2.716, 17.279], [-1.25, 2.735, 17.242], [-9.126, 0.023, 17.228], [-6.507, 0.059, 17.29], [-3.897, -0.009, 17.291], [-1.249, 0.017, 17.244], [-7.82, 1.376, 19.285], [-5.194, 1.376, 19.285], [-2.568, 1.376, 19.285], [-10.446, 1.376, 19.285], [-7.82, 4.098, 19.285], [-5.194, 4.098, 19.285], [-2.568, 4.098, 19.285], [-10.446, 4.098, 19.285], [-9.133, 2.737, 21.231], [-6.507, 2.737, 21.231], [-3.881, 2.737, 21.231], [-1.256, 2.737, 21.231], [-9.133, 0.015, 21.231], [-6.507, 0.015, 21.231], [-3.881, 0.015, 21.231], [-1.256, 0.015, 21.231]]}, "notes_on_the_results": {"warnings": ["The first layer's atoms have moved sideways against one another by 0.5 Å in rms, so that layer has turned or rearranged under the rest of the film, and the results are for that structure. In PET-MAD this placing takes 0.78 J/m² to part, against a median of 0.75 for all 16."]}, "run_times": ["search of a film's placings with PET-MAD (80 atoms): 86 s on 16 vCPUs (AMD EPYC).", "r²SCAN+rVV10 relaxation of a slab, 5 runs (32 to 80 atoms): 29 to 443 s each on 16 vCPUs (AMD EPYC, Intel Xeon).", "r²SCAN+rVV10 levels of a slab (80 atoms): 116 s on 16 vCPUs (Intel Xeon)."]}